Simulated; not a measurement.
{"formula": "Cs2TlNi2F7", "space_group": "I4/mmm", "property": "refractive index and optical absorption", "method": {"name": "r²SCAN+U by independent particles, moved to HSE06's gap, without excitons, local fields, phonons or spin–orbit coupling", "program": "dft", "known_error": "We have no test on magnets, and in our tests on 54 other crystals with direct gaps over 1.2 eV, it missed the refractive index measured below the gap by 3% on average."}, "notes": ["In a magnet one shift for all transitions is crude, and those within an ion's own shell, which colour many such crystals, are missing. If p, d or f levels of Tl form a band edge, spin–orbit coupling mixes them, which can brighten a weak or forbidden transition, though not one that parity forbids, and can shrink the spread between polarisations.", "The onsets share the error of HSE06's gap. In our tests on 44 magnetic insulators of 3d metals, HSE06 missed the measured gap, mostly an edge of absorption, by 0.7 eV on average, and was usually too wide.", "The remaining notes are on the crystal's structure and ground state.", "In our tests on five chlorides and bromides, the gap in r²SCAN with a U was up to 1.5 eV too narrow. We have tested no fluoride, whose gap may be several eV too narrow.", "r²SCAN+U can choose the wrong magnetic order, or give one to a crystal that really has none."], "structure": {"cell": {"a": 4.156, "c": 22.889}, "sites": [["Cs", "4e", 0, 0, 0.1847], ["Tl", "2a", 0, 0, 0], ["Ni", "4e", 0, 0, 0.4116], ["F", "2b", 0, 0, 0.5], ["F", "4e", 0, 0, 0.3248], ["F", "8g", 0, 0.5, 0.0891]], "relaxed_in": "r²SCAN+U (U = 2.4 eV on Ni)", "starting_structure": "a calculated one from the Alexandria database"}, "values": {"refractive_index_at_long_wavelengths": 1.67, "electronic_permittivity": 2.79, "refractive_index_at_589_nm": 1.69, "birefringence_at_long_wavelengths": 0.004, "birefringence_at_589_nm": 0.006, "abbe_number": 50, "onset_of_direct_absorption_at_1_per_μm_eV": 5.02, "onset_above_band_gap_eV": 0.0, "onset_of_direct_absorption_at_10_per_μm_eV": 6.34, "direct_absorption_at_589_nm_per_μm": 0, "efficiency_of_an_ideal_solar_cell_0.5_μm_thick_by_direct_absorption_percent": 0.0}, "ground_state": {"method": "r²SCAN+U", "program": "dft", "energy_above_hull_meV_per_atom": 18, "magnetic_order": "antiferromagnetic"}, "notes_on_the_results": {"notes": ["Every transition is moved up by 0.96 eV, which makes the least direct gap 5.02 eV, as in HSE06. That is also its band gap.", "The transition across r²SCAN+U's least direct gap is weak: its Kane energy 2|p|²/m is 0.23 eV, as a mean over polarisations (0.35 across c and 0.00 along c). Several states lie at each end, and the Kane energy is summed over those at one end. The first transition at that point whose mean Kane energy is 1 eV or more lies 1.33 eV higher.", "Some polarisation reaches 1 per μm at 5.02 eV, and each has done so by 5.67 eV. But they don't all reach it at once until 6.36 eV. By axis, it is first reached at 5.02 eV across c and 5.66 eV along c.", "Up to 12 eV, the mean ε₂, smoothed by 0.1 eV, has peaks of 1.9 at 6.8 eV, 2.4 at 7.5 eV and 2.4 at 9.1 eV."]}, "run_times": {"this_property": ["HSE06 single point with band energies (24 atoms, 20 k-points, bands at 4 k-points, spin-polarised): 64 s on 16 vCPUs (Intel Xeon).", "r²SCAN+U single point with independent-particle optics (24 atoms, 100 k-points, 217 bands, k·p interpolation between the k-points, spin-polarised): 2.7 min on 16 vCPUs (Intel Xeon).", "r²SCAN+U single point with independent-particle optics (24 atoms, 100 k-points, 1 k-point for the optics, 65 empty bands, spin-polarised): 63 s on 16 vCPUs (Intel Xeon).", "Together these used 78 vCPU-minutes."]}}